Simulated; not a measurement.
{"property": "core-level binding energies and their shifts (XPS)", "surface": "Ru(0001), with a quarter layer of O in hcp hollows (2×2)", "species": "HfI4 (hafnium tetraiodide), adsorbed whole. Its Hf is bonded to 1 O and 2 Ru of the surface; 1 of its I is bonded to 1 Ru of the surface; 2 of its I are each bonded to 3 Ru of the surface. Within the slab 2 Ru–O bonds opened and 1 Ru–O bond formed.", "structure_from": "r²SCAN+rVV10 in our DFT code relaxed it, after a search with a learned potential. It's the lowest structure found in which the adsorbate stays whole, and its reactions, which may lead lower, weren't searched for. In that functional it lies at -4.64 eV from the clean slab and the free adsorbate.", "series": ["Core levels after adsorption of compounds of Hf on Ru(0001), with a quarter layer of O in hcp hollows (2×2), changing the ligands", "Core levels after adsorption of the compounds MI4 on Ru(0001), with a quarter layer of O in hcp hollows (2×2), changing the central atom M", "Core levels after adsorption of HfI4 on metals with adsorbed O, changing the metal, with its usual cover of O", "Core levels after adsorption of HfI4 on the metals, nitrides and oxides that meet in selective deposition, changing the surface", "Core levels after adsorption of HfI4 on Ru(0001), changing how the surface is ended"], "slab": "The slab was cut from the bulk crystal, with 4 atomic layers. The lowest 2 are held at the bulk's places. Here its cell has 64 Ru, 4 O, Hf and 4 I in all, on 1.01 nm², which makes 0.99 of the added species per nm².", "definition": "A binding energy is the energy that takes one electron out of that atom's core shell, with the other electrons relaxed and the nuclei held, as in the main line of an X-ray photoelectron spectrum (XPS). It counts from the Fermi level. For a shift from a gas, the clean face's work function is added. A shift is this line less the other, so that a positive one is a higher binding energy. Its initial-state part is the change in the depth of the shell's Kohn–Sham level without a hole, and its final-state part is the rest, which is negative where the hole is better screened. Satellites, multiplets and vibrations are left out.", "method": "Plane-wave PAW DFT in VASP 6.6.1, in r²SCAN, RPBE and PBEsol, all on that one structure, with a cutoff of 450 eV, real-space projectors, Gaussian smearing of 0.15 eV, a shifted 3×3 mesh, and the Coulomb kernel cut off across the vacuum. The PAW files are Ru, O, Hf_sv_GW and I. Each energy is the difference of two self-consistent total energies, with and without the hole (ΔSCF). The hole is spherical and has no spin, and the rest of the core is frozen. The runs have no spin. The electron goes to the Fermi level. Our own classical correction, for a charge and its mirror image with the calculated dipole, takes out the repulsion of the hole's periodic images. Charges are Bader's, from critic2, and count the hole's own. They're only a rough guide to a shift, since a hole makes its atom's basin swell, and the border between two atoms of one element moves easily. So a species' gain of Bader electrons overstates what the hole draws from the slab, most of all where its atom is bonded to the surface. A bond here is a distance within about 0.4 Å of the sum of two covalent radii.", "scale": "The calculation gives only differences, so each functional is made to match one measured line of each element, which no shift depends on: Hf 4f7/2 at 14.2 eV from the Fermi level in hafnium (as given by the X-Ray Data Booklet); I 3d5/2 at 627.56 eV in HI gas (as given by Beach, 1985); Ru 3d5/2 at 280 eV from the Fermi level in ruthenium (as given by the X-Ray Data Booklet); O 1s at 539.9 eV in H2O gas (as given by Ozaki et al., 2016).", "known_errors": "Our lab check was on faces of metals, clean and with atoms or small molecules. r²SCAN missed 19 measured shifts of the substrate's own top atoms by 0.07 eV on average, or 20% of their mean size (RPBE by 0.06 eV and PBEsol by 0.06 eV), and by 0.1 at most, and had the right sign in 15 of the 15 of 0.2 eV or more. It missed 34 binding energies by 0.20 eV on average, or 0.05% (RPBE by 0.26 eV and PBEsol by 0.27 eV), and by 0.7 at most. In a change of those from one species or surface to another it missed by 0.29 eV, or 23% of the changes' mean size. That met our own marks. It had no case like this one, with such a species on this sort of substrate, so these values' errors may be larger. A transition metal's own line in a compound is less sure: r²SCAN missed 6 measured shifts of Ti, Cr, Fe and Co between gases by 0.45 eV on average, or 18% (HSE06 by 0.30 eV). The scale of Hf is set in a metallic crystal, and carries over to other materials less well. On such scales r²SCAN's binding energies of gases were off from measurements by -0.1 to +0.1 eV for Sn, -1.2 to -0.3 eV for Ti, -1.1 to -0.3 eV for Cr, +0.3 to +0.4 eV for Fe and +0.2 to +0.9 eV for Co (at most 0.3%), and no other element was tested. A distance between such a line and another element's has that error too, and shifts between like compounds should be surer. On the molecules by which we chose the PAW files, r²SCAN's shifts differed on average from those of all-electron PySCF, whose whole core relaxes, by 0.04 eV for Hf (2%; 3 molecules; 0.25 eV in the final-state part alone), 0.05 eV for I (1%; 3 molecules; 0.32 eV in the final-state part alone), 0.34 eV for Ru (5%; 3 molecules; 0.07 eV in the final-state part alone) and 0.03 eV for O (2%; 8 molecules; 0.05 eV in the final-state part alone). In tests on Al, Cu or Ru, a line moved by 0.02 eV on average and 0.07 at most with the holes twice as far apart, at the same coverage (6 holes, in PBEsol); by 0.01 eV on average and 0.02 at most with a finer k-mesh (6 holes, in PBEsol); by 0.04 eV on average and 0.14 at most with a cutoff of 600 eV and exact projectors (6 holes, in r²SCAN). At the top of a tall species the holes' distance moved one by 0.11 eV. No thicker slab of a metal was tested. No shift of a surface species from a free molecule was checked against measurements, and such a one also has the error of the face's vacuum level. The lines are for this coverage, and include the field of the species in the other cells. In three PBEsol tests outside metals, a quarter of the coverage moved a line by 0.14 to 0.37 eV, or 14 to 27% of the species' change to the vacuum level. A line also depends on its structure: bonds 0.02 Å shorter moved one molecule's Hf 4f by 0.22 eV.", "doubts_on_the_structure": ["It counts as whole, but has 1 Hf–I bond stretched by over 18%, and so has gone part of the way to a reaction."], "substrate": {"about": "Its own lines are of a hole in a supercell of 96 atoms of the bulk crystal, at the slab's calculated lattice. The scales' crystals have lattices of their own, so even a pure metal's line can differ a little from the one that sets its scale.", "binding_energy_eV": {"Ru 3d5/2": {"r²SCAN": 279.99, "RPBE": 280.0, "PBEsol": 279.99}}, "clean_face's_work_function_eV": {"r²SCAN": 5.21, "RPBE": 5.02, "PBEsol": 5.3}, "work_function_with_the_species_in_r²SCAN_eV": 5.07}, "lines": [{"line": "Hf 4f7/2", "atom": "Hf1", "which_is": "Hf in HfI4, bonded to 4 I, and to O and 2 Ru of the surface", "atoms_like_it_with_itself": 1, "bond_lengths_ang": {"I": [2.75, 2.85, 2.98, 3.15], "surface O": [1.92], "surface Ru": [3.07, 3.08]}, "height_over_the_clean_face's_outermost_heavy_atom_ang": 1.3, "binding_energy_eV": {"r²SCAN": 15.59, "RPBE": 15.42, "PBEsol": 15.35}, "shifts": [{"from": "free HfI4's Hf bonded to 4 I", "eV": {"r²SCAN": -2.49, "RPBE": -2.48, "PBEsol": -2.31}, "initial-state_part_in_r²SCAN_eV": -0.36, "final-state_part_in_r²SCAN_eV": -2.13}], "in_r²SCAN": {"bader_charge_without_and_with_the_hole_e": [1.99, 1.67], "species'_gain_of_bader_electrons_with_the_hole": 1.1, "correction_for_the_hole's_images_already_included_eV": 0.0}}, {"line": "I 3d5/2", "atom": "I2", "which_is": "I in HfI4, bonded to Hf, and to 3 Ru of the surface", "atoms_like_it_with_itself": 2, "bond_lengths_ang": {"Hf": [2.98], "surface Ru": [2.78, 2.81, 2.95]}, "height_over_the_clean_face's_outermost_heavy_atom_ang": 1.2, "binding_energy_eV": {"r²SCAN": 620.01, "RPBE": 620.08, "PBEsol": 620.08}, "shifts": [{"from": "free HfI4's I bonded to Hf", "eV": {"r²SCAN": -1.08, "RPBE": -1.13, "PBEsol": -0.93}, "initial-state_part_in_r²SCAN_eV": 1.48, "final-state_part_in_r²SCAN_eV": -2.56}], "in_r²SCAN": {"bader_charge_without_and_with_the_hole_e": [-0.28, 0.02], "species'_gain_of_bader_electrons_with_the_hole": 0.78, "range_of_the_like_atoms'_initial-state_shifts_from_this_one_eV": [0.0, 0.08], "correction_for_the_hole's_images_already_included_eV": 0.0}}, {"line": "I 3d5/2", "atom": "I3", "which_is": "I in HfI4, bonded to Hf, and to Ru of the surface", "atoms_like_it_with_itself": 1, "bond_lengths_ang": {"Hf": [2.85], "surface Ru": [2.75]}, "height_over_the_clean_face's_outermost_heavy_atom_ang": 1.6, "binding_energy_eV": {"r²SCAN": 619.49, "RPBE": 619.58, "PBEsol": 619.57}, "shifts": [{"from": "free HfI4's I bonded to Hf", "eV": {"r²SCAN": -1.6, "RPBE": -1.63, "PBEsol": -1.44}, "initial-state_part_in_r²SCAN_eV": 0.66, "final-state_part_in_r²SCAN_eV": -2.26}], "in_r²SCAN": {"bader_charge_without_and_with_the_hole_e": [-0.37, 0.04], "species'_gain_of_bader_electrons_with_the_hole": 0.71, "correction_for_the_hole's_images_already_included_eV": -0.01}}, {"line": "I 3d5/2", "atom": "I4", "which_is": "I in HfI4, bonded to Hf", "atoms_like_it_with_itself": 1, "bond_lengths_ang": {"Hf": [2.75]}, "height_over_the_clean_face's_outermost_heavy_atom_ang": 4.0, "binding_energy_eV": {"r²SCAN": 619.15, "RPBE": 619.26, "PBEsol": 619.23}, "shifts": [{"from": "free HfI4's I bonded to Hf", "eV": {"r²SCAN": -1.94, "RPBE": -1.94, "PBEsol": -1.78}, "initial-state_part_in_r²SCAN_eV": -0.24, "final-state_part_in_r²SCAN_eV": -1.7}], "in_r²SCAN": {"bader_charge_without_and_with_the_hole_e": [-0.54, 0.03], "species'_gain_of_bader_electrons_with_the_hole": 0.81, "correction_for_the_hole's_images_already_included_eV": -0.14}}, {"line": "Ru 3d5/2", "atom": "Ru5", "which_is": "surface Ru bonded to 9 Ru, and to I and Hf of the species", "atoms_like_it_with_itself": 2, "bond_lengths_ang": {"Ru": "2.60 to 2.82", "species I": [2.81], "species Hf": [3.08]}, "height_over_the_clean_face's_outermost_heavy_atom_ang": -1.1, "binding_energy_eV": {"r²SCAN": 279.71, "RPBE": 279.73, "PBEsol": 279.74}, "shifts": [{"from": "the substrate's own line", "eV": {"r²SCAN": -0.28, "RPBE": -0.26, "PBEsol": -0.25}, "initial-state_part_in_r²SCAN_eV": -0.25, "final-state_part_in_r²SCAN_eV": -0.03}], "in_r²SCAN": {"bader_charge_without_and_with_the_hole_e": [-0.09, -0.35], "correction_for_the_hole's_images_already_included_eV": 0.0}}, {"line": "O 1s", "atom": "O6", "which_is": "surface O bonded to 2 Ru, and to Hf of the species", "atoms_like_it_with_itself": 1, "bond_lengths_ang": {"Ru": [2.14, 2.19], "species Hf": [1.92]}, "height_over_the_clean_face's_outermost_heavy_atom_ang": 0.5, "binding_energy_eV": {"r²SCAN": 529.98, "RPBE": 530.03, "PBEsol": 530.26}, "in_r²SCAN": {"bader_charge_without_and_with_the_hole_e": [-1.05, -0.72], "correction_for_the_hole's_images_already_included_eV": 0.0}}, {"line": "Ru 3d5/2", "atom": "Ru7", "which_is": "surface Ru bonded to 9 Ru, and to I of the species", "atoms_like_it_with_itself": 2, "bond_lengths_ang": {"Ru": "2.57 to 2.73", "species I": [2.78]}, "height_over_the_clean_face's_outermost_heavy_atom_ang": -1.2, "binding_energy_eV": {"r²SCAN": 279.56, "RPBE": 279.6, "PBEsol": 279.62}, "shifts": [{"from": "the substrate's own line", "eV": {"r²SCAN": -0.43, "RPBE": -0.4, "PBEsol": -0.37}, "initial-state_part_in_r²SCAN_eV": -0.39, "final-state_part_in_r²SCAN_eV": -0.04}], "in_r²SCAN": {"bader_charge_without_and_with_the_hole_e": [0.02, -0.27], "range_of_the_like_atoms'_initial-state_shifts_from_this_one_eV": [0.0, 0.07], "correction_for_the_hole's_images_already_included_eV": 0.0}}, {"line": "Ru 3d5/2", "atom": "Ru8", "which_is": "surface Ru bonded to O and 9 Ru, and to I of the species", "atoms_like_it_with_itself": 3, "bond_lengths_ang": {"O": [2.02], "Ru": "2.60 to 2.81", "species I": [2.76]}, "height_over_the_clean_face's_outermost_heavy_atom_ang": -1.1, "binding_energy_eV": {"r²SCAN": 280.1, "RPBE": 280.09, "PBEsol": 280.1}, "shifts": [{"from": "the substrate's own line", "eV": {"r²SCAN": 0.11, "RPBE": 0.1, "PBEsol": 0.1}, "initial-state_part_in_r²SCAN_eV": 0.18, "final-state_part_in_r²SCAN_eV": -0.07}], "in_r²SCAN": {"bader_charge_without_and_with_the_hole_e": [0.24, -0.07], "range_of_the_like_atoms'_initial-state_shifts_from_this_one_eV": [-0.07, 0.02], "correction_for_the_hole's_images_already_included_eV": 0.0}}], "agreement_of_the_functionals": {"shifts_whose_sign_they_agree_on": 6, "shifts_whose_sign_they_disagree_on": 0, "other_shifts_within_0.1_eV_of_zero_in_one_or_more": 1, "their_mean_span": "0.12 eV, or 10% of the shifts' mean size"}, "clean_face's_top_atoms'_binding_energies_in_r²SCAN_eV": ["O bonded to 3 Ru, 0.0 Å deep: 530.12", "Ru bonded to O and 9 Ru, 1.1 Å deep: 280.10", "Ru bonded to 9 Ru, 1.2 Å deep: 279.49", "Ru bonded to 12 Ru, 3.2 Å deep: 280.20"], "structure": {"about": "In Å, with z along the outward normal. The atoms with lines are numbered, and the rest of the species and the slab's nearest atoms follow.", "cell_ang": [[10.788, 0.0, 0.0], [-5.394, 9.343, 0.0], [0.0, 0.0, 22.0]], "atoms": ["Hf1 0.00 0.00 0.00", "I2 1.76 2.41 -0.05", "I3 -2.32 1.62 0.29", "I4 0.18 -0.48 2.70", "Ru5 0.34 1.88 -2.42", "O6 -0.53 -1.68 -0.75", "Ru7 2.99 1.85 -2.49", "Ru8 3.01 -2.80 -2.40", "I 2.88 -1.27 -0.11", "O 3.02 -4.47 -1.28", "Ru -1.07 -0.56 -2.50", "Ru 0.27 -2.76 -2.48", "Ru 4.38 2.63 -4.49", "Ru 1.65 2.63 -4.53", "Ru 3.03 0.28 -4.54", "Ru -1.01 2.62 -4.52", "Ru 4.33 -2.04 -4.50", "Ru 1.58 4.17 -2.41", "Ru 1.68 -2.06 -4.53", "Ru -0.96 4.14 -2.45", "Ru 0.31 0.29 -4.52", "Ru 1.72 -0.51 -2.49", "Ru 4.33 -0.51 -2.42", "Ru 3.02 -4.39 -4.54", "Ru -2.35 1.82 -2.45", "Ru 5.72 -2.84 -2.51", "Ru 4.46 4.14 -2.42", "Ru 5.71 1.94 -2.42", "Ru -2.41 -2.74 -2.46", "Ru 1.59 -5.21 -2.41", "O -2.33 -4.34 -1.31", "O 5.76 0.31 -1.29"]}, "run_times": ["the ground state of a slab in VASP, in PBEsol and then RPBE and then r²SCAN (73 atoms): 1,921 s on 16 vCPUs (AMD EPYC).", "a core hole of a slab in VASP, in PBEsol and then RPBE and then r²SCAN, 8 runs (73 atoms): 1,408 to 4,000 s each on 16 vCPUs (AMD EPYC, Intel Xeon)."]}